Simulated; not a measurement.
{"formula": "Cu2CdGeS4", "space_group": "Pmn2_1", "property": "dielectric response", "method": {"name": "r²SCAN perturbation theory, at 0 K", "program": "dft", "known_error": "In our tests against measurements, in r²SCAN, electronic permittivities over 5, in transition metals' compounds, were typically 16% too high (12 crystals), and static ones under 20 in those compounds were 13% off (10, mostly measured at room temperature)."}, "notes": ["In our tests on crystals that have gaps under 1.5 eV and no Pb or Bi, the electronic permittivity was up to 40% off.", "Our six compounds of Cu had electronic permittivities 15 to 38% too high.", "The indices and the reflectance, at normal incidence, hold well below the gap and above the vibrations, and the polarisability is by Clausius and Mossotti's relation. A single permittivity is a mean over directions, and the single index and the reflectance follow from the mean electronic permittivity. The principal indices are listed lowest first, and the birefringence is their spread.", "Tensors have x along a and y in the plane of a and b, and a Born tensor is that of the atom at its site's listed position, with a row for each direction of the field. An element's sites are numbered in the structure's order.", "The listed frequencies are harmonic, at Γ and transverse, with each degenerate set given once. Stability away from Γ wasn't calculated.", "The static permittivity is for a cell that keeps its shape, so it leaves out any part from a piezoelectric strain.", "The remaining notes are on the crystal's structure and ground state.", "r²SCAN puts Cu's and Ag's filled d levels too high, so such a compound's gap is typically 0.6 to 1.1 eV too narrow, and can close."], "values": {"static_permittivity": 10.3, "electronic_permittivity": 7.84, "ionic_permittivity": 2.45, "refractive_index": 2.8, "principal_refractive_indices": [2.723, 2.826, 2.85], "birefringence": 0.127, "reflectance_below_the_gap": 0.224, "electronic_polarisability_Å3_per_formula_unit": 26.3, "static_permittivity_tensor": [[10.3, 0, 0], [0, 9.85, 0], [0, 0, 10.7]], "electronic_permittivity_tensor": [[7.42, 0, 0], [0, 7.98, 0], [0, 0, 8.12]], "born_charges_e": [{"site": "Cu", "mean": 0.69, "tensor": [[0.66, -0.17, -0.17], [0.09, 0.68, -0.04], [0.18, 0.16, 0.71]]}, {"site": "Cd", "mean": 2.29, "tensor": [[2.45, 0, 0], [0, 2.04, 0.17], [0, -0.21, 2.37]]}, {"site": "Ge", "mean": 2.82, "tensor": [[2.72, 0, 0], [0, 2.73, -0.15], [0, 0.01, 3.0]]}, {"site": "S1", "mean": -1.69, "tensor": [[-0.88, 0, 0], [0, -2.07, -0.64], [0, -0.46, -2.12]]}, {"site": "S2", "mean": -1.59, "tensor": [[-0.88, 0, 0], [0, -1.6, 0.22], [0, 0.5, -2.29]]}, {"site": "S3", "mean": -1.6, "tensor": [[-2.37, -0.1, 0.11], [-0.14, -1.23, 0.26], [0.16, 0.18, -1.19]]}], "infrared_active_frequencies_cm-1": [60, 61, 69, 75, 77, 81, 93, 100, 109, 109, 129, 145, 152, 153, 162, 170, 244, 248, 253, 259, 262, 269, 275, 284, 285, 291, 295, 295, 337, 337, 365, 367, 367, 373, 388], "permittivity_that_each_adds": [0.0, 0.21, 0.0, 0.05, 0.02, 0.02, 0.05, 0.0, 0.01, 0.0, 0.0, 0.1, 0.01, 0.12, 0.03, 0.0, 0.18, 0.26, 0.0, 0.09, 0.31, 0.27, 0.04, 0.01, 0.03, 0.04, 0.03, 0.04, 0.0, 0.04, 0.2, 0.07, 0.06, 0.11, 0.08], "other_optical_frequencies_cm-1": [49, 56, 82, 95, 149, 235, 251, 276, 294, 368], "highest_polar_longitudinal_frequency_cm-1": 396}, "measured": ["Measured: highest zone-centre phonon 388 cm⁻¹ (powder, 295 K, micro-Raman)."], "structure": {"cell": {"a": 7.698, "b": 6.536, "c": 6.294}, "sites": [["Cu", "4b", 0.2492, 0.172, 0], ["Cd", "2a", 0, 0.3423, 0.4983], ["Ge", "2a", 0, 0.6776, 0.9958], ["S", "2a", 0, 0.3451, 0.9027], ["S", "2a", 0, 0.7047, 0.3523], ["S", "4b", 0.2304, 0.8449, 0.8629]], "relaxed_in": "r²SCAN", "starting_structure": "a measured one from the Crystallography Open Database"}, "ground_state": {"method": "r²SCAN", "program": "dft", "energy_above_hull_meV_per_atom": 0, "magnetic_order": "none"}, "notes_on_the_results": {"notes": ["Of the 2.45 that the ions add to the mean permittivity, 0.31 comes from the vibration at 262 cm⁻¹ (kinetic energy 82% S), 0.27 from that at 269 cm⁻¹ (78% S and 10% Ge) and 0.26 from that at 248 cm⁻¹ (74% S and 18% Cu). The lowest vibration that adds 0.1 or more is at 61 cm⁻¹ (45% Cd, 40% Cu and 15% S), and adds 0.21. The polar vibrations' mean frequency, weighted by what each adds and taken over inverse squares, is 148 cm⁻¹.", "The lowest optical vibration's kinetic energy is 68% Cd, 17% S and 13% Ge, and the highest one's 74% S and 26% Ge."]}, "run_times": {"this_property": ["r²SCAN DFPT Γ-point phonons, permittivity and Born charges with their ground state (16 atoms, 72 k-points, 1,440-point k-mesh for the field's response in a reduced basis): 12 min on 16 vCPUs (AMD EPYC)."]}}